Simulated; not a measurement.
{"formula": "Y2RhIr3Ga4", "space_group": "P-4m2", "property": "optical response and colour of a metal", "method": {"name": "r²SCAN", "program": "dft", "known_error": "In our tests on 21 metals, its reflectance near 633 nm missed the measured one by 4 percentage points in the median, but by 19 to 28 in copper, TiN and AuAl₂, and in an earlier test by 38 in VN."}, "notes": ["The spectrum is that of independent particles, without local fields or spin–orbit coupling. The free electrons' damping isn't calculated, but taken as 0.1 eV. The transitions between bands are smeared by 0.1 eV, and their lifetimes, which would smooth peaks and dips, are left out.", "A reflectance is a flat surface's at normal incidence, and the colour is that of its mirror reflection in daylight. They and ε are means over polarisations. The film is free-standing and has that mean ε, and the sunlight is AM1.5G. The sphere is far smaller than the wavelength, and a value for a range is a mean over photon energy.", "The lowest plasmon is taken as the first energy at which ε₁ rises through zero with an ε₂ under 2, or under 5 if that zero is sharp. The strongest peak of energy loss can lie far higher. Over 8 eV ε₁ often grazes zero, so the plasmon can be many eV wide, and another zero could have counted. Its energy hasn't been tested against measurement."], "values": {"unscreened_plasma_energy_of_free_electrons_eV": 4.14, "least_unscreened_plasma_energy_over_polarisations_eV": 3.36, "polarisation_of_plasmon_and_onset": "across c", "lowest_plasmon_eV": 13.91, "interband_onset_eV": null, "reflectance_percent": {"450 nm": 56, "550 nm": 54, "633 nm": 56, "650 nm": 57}, "permittivity_at_633_nm": {"ε1": -2.2, "ε2": 21}, "interband_ε2": {"0.5 eV": 52, "0.75 eV": 38, "1 eV": 35, "1.25 eV": 22, "1.5 eV": 27, "2 eV": 20, "3 eV": 13, "5 eV": 6.7}, "plasmonic_quality_−ε1/ε2_at_633_nm": 0.1, "colour_CIELAB": {"L*": 79, "a*": 2, "b*": -1, "C*": 2}, "sunlight_absorbed_by_an_opaque_piece_percent": 41, "daylight_through_a_10_nm_film_percent": 23, "width_of_hyperbolic_range_eV": 0.0, "absorption_of_a_small_sphere_in_water_um2_per_um3": {"400 to 700 nm": 15, "700 to 1350 nm": 5.1}, "mean_interband_ε2_from_800_to_2500_nm": 33}, "structure": {"cell": {"a": 4.223, "c": 10.036}, "sites": [["Y", "2g", 0, 0.5, 0.2366], ["Rh", "1a", 0, 0, 0], ["Ir", "1b", 0.5, 0.5, 0], ["Ir", "2g", 0, 0.5, 0.6325], ["Ga", "1c", 0.5, 0.5, 0.5], ["Ga", "1d", 0, 0, 0.5], ["Ga", "2g", 0, 0.5, 0.8746]], "relaxed_in": "r²SCAN", "starting_structure": "a calculated one from the Alexandria database"}, "ground_state": {"method": "r²SCAN", "program": "dft", "energy_above_hull_meV_per_atom": 9, "magnetic_order": "none"}, "notes_on_the_results": {"notes": ["The free electrons' plasma energy is 4.14 eV (4.5 across c and 3.4 along c). The plasmon is given for light polarised across c, where the crystal conducts best. That polarisation's ε₁ first rises through zero at 1.11 eV, but with an ε₂ of 22 that is too damped to count as a plasmon. The lowest zero that is sharp, or has little loss, is the plasmon at 13.91 eV.", "For light polarised across c, the ε₂ of the transitions between bands is already over 1 at 0.3 eV, the lowest energy that is looked at, so no onset is given. A clear window, in which it stays under 1 just above the plasmon, is looked for only where the plasmon lies under 5 eV.", "At 633 nm, depending on the polarisation, it reflects 57% across c and 55% along c, a contrast of 3 points by the unrounded values.", "The absorption of a small sphere of it in water has no strong, clear peak between 0.5 and 5 eV, but rises to 56 μm² per μm³ by 5 eV. The sphere's plasmon needs ε₁ near −3.5 and a small ε₂.", "From 5.21 eV to 7.46 eV, ε₁ is negative for one polarisation and positive for another, and that is the widest of several such stretches. But to count as hyperbolic it has to be larger in size than ε₂ in both, and no such range is 0.05 eV wide. Within that stretch it comes nearest at 7.08 eV, where ε is 1.2 + 5.5i across c and −1.0 + 3.7i along c."]}, "run_times": {"this_property": ["r²SCAN single point with independent-particle optics (10 atoms, 300 k-points, 75-point k-mesh for the optics, 159 bands, k·p interpolation between the k-points): 85 s on 4 vCPUs (AMD EPYC)."]}}